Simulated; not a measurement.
{"formula": "Y3Ni2Ru", "space_group": "P4/mmm", "property": "optical response and colour of a metal", "method": {"name": "r²SCAN", "program": "dft", "known_error": "In our tests on 21 metals, its reflectance near 633 nm missed the measured one by 4 percentage points in the median, but by 19 to 28 in copper, TiN and AuAl₂, and in an earlier test by 38 in VN."}, "notes": ["The spectrum is that of independent particles, without local fields or spin–orbit coupling. The free electrons' damping isn't calculated, but taken as 0.1 eV. The transitions between bands are smeared by 0.1 eV, and their lifetimes, which would smooth peaks and dips, are left out.", "A reflectance is a flat surface's at normal incidence, and the colour is that of its mirror reflection in daylight. They and ε are means over polarisations. The film is free-standing and has that mean ε, and the sunlight is AM1.5G. The sphere is far smaller than the wavelength, and a value for a range is a mean over photon energy.", "The lowest plasmon is taken as the first energy at which ε₁ rises through zero with an ε₂ under 2, or under 5 if that zero is sharp. The strongest peak of energy loss can lie far higher. Over 8 eV ε₁ often grazes zero, so the plasmon can be many eV wide, and another zero could have counted. Its energy hasn't been tested against measurement."], "structure": {"cell": {"a": 3.377, "c": 10.133}, "sites": [["Y", "1a", 0, 0, 0], ["Y", "2g", 0, 0, 0.3343], ["Ni", "2h", 0.5, 0.5, 0.1638], ["Ru", "1d", 0.5, 0.5, 0.5]], "relaxed_in": "r²SCAN", "starting_structure": "a calculated one from the Alexandria database"}, "values": {"unscreened_plasma_energy_of_free_electrons_eV": 4.44, "least_unscreened_plasma_energy_over_polarisations_eV": 3.95, "polarisation_of_plasmon_and_onset": "along c", "lowest_plasmon_eV": 10.59, "interband_onset_eV": null, "reflectance_percent": {"450 nm": 43, "550 nm": 45, "633 nm": 54, "650 nm": 55}, "permittivity_at_633_nm": {"ε1": -4.1, "ε2": 13}, "interband_ε2": {"0.5 eV": 67, "0.75 eV": 53, "1 eV": 34, "1.25 eV": 24, "1.5 eV": 17, "2 eV": 12, "3 eV": 11, "5 eV": 10}, "plasmonic_quality_−ε1/ε2_at_633_nm": 0.31, "colour_CIELAB": {"L*": 74, "a*": 4, "b*": 3, "C*": 5}, "sunlight_absorbed_by_an_opaque_piece_percent": 41, "daylight_through_a_10_nm_film_percent": 35, "width_of_hyperbolic_range_eV": 0.0, "absorption_of_a_small_sphere_in_water_um2_per_um3": {"400 to 700 nm": 21, "700 to 1350 nm": 6.2}, "mean_interband_ε2_from_800_to_2500_nm": 37}, "ground_state": {"method": "r²SCAN", "program": "dft", "energy_above_hull_meV_per_atom": 21, "magnetic_order": "none"}, "notes_on_the_results": {"notes": ["The free electrons' plasma energy is 4.44 eV (4.0 across c and 5.3 along c). The plasmon is given for light polarised along c, where the crystal conducts best. That polarisation's ε₁ first rises through zero at 2.20 eV, but with an ε₂ of 9.8 that is too damped to count as a plasmon. The lowest zero that is sharp, or has little loss, is the plasmon at 10.59 eV.", "Up to 8 eV, the mean ε₂ of the transitions between bands has a local peak of 11 at 3.9 eV. For light polarised along c, the ε₂ of the transitions between bands is already over 1 at 0.3 eV, the lowest energy that is looked at, so no onset is given. A clear window, in which it stays under 1 just above the plasmon, is looked for only where the plasmon lies under 5 eV.", "At 633 nm, depending on the polarisation, it reflects 55% across c and 52% along c, a contrast of 3 points.", "Between 0.5 and 5 eV, a small sphere of it in water absorbs with its most prominent peak at 3.32 eV, where its cross-section for each volume is 33 μm² per μm³ and ε is 0.67 + 8.7i. By 5 eV that cross-section has risen further, to 46. The sphere's plasmon needs ε₁ near −3.5 and a small ε₂.", "From 2.20 eV to 2.82 eV, ε₁ is negative for one polarisation and positive for another, and that is the widest of several such stretches. But to count as hyperbolic it has to be larger in size than ε₂ in both, and no such range is 0.05 eV wide. Within that stretch it comes nearest at 2.45 eV, where ε is −0.80 + 13i across c and 0.66 + 12i along c."]}, "run_times": {"this_property": ["r²SCAN single point with independent-particle optics (6 atoms, 486 k-points, 108 bands, k·p interpolation between the k-points): 65 s on 4 vCPUs (AMD EPYC)."]}}